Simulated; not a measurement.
{"formula": "PbUO4", "space_group": "Pbcm", "property": "lattice thermal conductivity", "of": {"temperature_K": 300}, "method": {"name": "the phonons' Boltzmann equation with three-phonon, four-phonon and isotope scattering, and wave-like tunnelling between branches, on forces from r²SCAN", "program": "The DFT code, phono3py 4.13 and FourPhonon 1.3, with our own scripts for the force constants", "known_error": "In our test of r²SCAN near 300 K on 7 crystals with such strongly damped phonons, it was typically a factor of 1.4 from the measured value, and mostly too low."}, "notes": ["The crystal is taken as perfectly ordered, and any mixing of its elements on one kind of site, as in a solid solution, would usually lower the conductivity, and greatly if their masses differ widely.", "The conductivity is a mean over directions, for the perfect lattice as it is at 0 K, whether or not that survives to this temperature.", "The force constants were fitted to the forces in 58 randomly displaced supercells, with Born charges found by perturbation theory with r²SCAN.", "The strongest bonds set the cubic forces' share, which says little of a loosely held atom.", "The carriers' medians are weighted by the heat that each mode carries, and that of the free path needn't be the product of the other two. These medians follow whichever modes still carry the heat, so more scattering can raise them.", "The carriers' speed along a direction is only its part that way, and the figures that name no direction are of the mean.", "Branches are counted from the lowest at each wavevector.", "The phonons' mesh has 225 wavevectors, and a listed mode's share of the heat is that of all its equivalent wavevectors together. The modes nearest Γ also stand for the longer waves that the mesh misses, so their shares, and those of the lowest frequencies, depend on the mesh.", "Tunnelling between branches is in the conductivity, and is left out of the shares of the heat and of the medians.", "Wavevectors q are in the reciprocal axes of the conventional cell.", "The vibrations are calculated without spin–orbit coupling, which can shift them with such heavy atoms.", "The remaining notes are on the crystal's structure and ground state.", "Where empty 5f levels set the gap, that in r²SCAN can be far narrower than a hybrid functional's, and we haven't tested it against measurement.", "With spin–orbit coupling a gap in r²SCAN is usually too narrow, so it needn't be nearer the real one than the gap without."], "caution": "Some of these results are doubtful; see the notes after them.", "structure": {"cell": {"a": 5.586, "b": 7.98, "c": 8.248}, "sites": [["Pb", "4d", 0.4947, 0.2049, 0.25], ["U", "4a", 0, 0, 0], ["O", "4c", 0.8425, 0.25, 0], ["O", "4d", 0.1357, 0.0395, 0.25], ["O", "8e", 0.2963, 0.0863, 0.5782]], "relaxed_in": "r²SCAN", "starting_structure": "a calculated one from the Materials Project"}, "values": {"conductivity_W_per_m_K": 1.6, "conductivity_by_axis_W_per_m_K": {"a": 0.93, "b": 1.9, "c": 1.9}, "isotopically_pure_conductivity_W_per_m_K": 1.6, "conductivity_in_100_nm_grains_W_per_m_K": 1.5, "conductivity_by_axis_within_one_100_nm_grain_W_per_m_K": {"a": 0.85, "b": 1.7, "c": 1.8}, "frequency_below_which_heat_is_carried_in_100_nm_grains_cm-1": {"50%": 105, "90%": 407}, "percent_of_heat_by_the_lowest_three_branches_in_100_nm_grains": 26, "lattice_thermal_diffusivity_mm2_per_s": 0.69, "isochoric_heat_capacity_MJ_per_m3_K": 2.29, "heat_carriers": {"median_free_path_nm": 1.9, "median_speed_km_per_s": 1.7, "median_lifetime_ps": 1.3, "percent_of_heat_capacity_that_carries_half_the_heat": 7.2}, "heat_carriers_along_the_best_direction": {"median_speed_km_per_s": 1.6, "median_lifetime_ps": 1.1, "percent_of_heat_capacity_that_carries_half_the_heat": 3.2}, "heat_carriers_along_the_worst_direction": {"median_speed_km_per_s": 1.3, "median_lifetime_ps": 2.7, "percent_of_heat_capacity_that_carries_half_the_heat": 0.9}, "frequency_below_which_heat_is_carried_cm-1": {"50%": 87, "90%": 394}, "percent_of_heat_by_frequency_cm-1": {"0 to 50": 38, "50 to 100": 14, "100 to 150": 13, "150 to 200": 8, "200 to 250": 5, "250 to 300": 6, "300 to 350": 2, "350 to 400": 3, "400 to 450": 2, "450 to 500": 3, "over 500": 4}, "percent_of_heat_by_branch": {"1": 12, "2": 14, "3": 5, "4": 6, "5": 1, "6": 1, "7 to 72": 62}, "modes_that_carry_the_most_heat": [{"branch": 4, "at": "q = (0, 1/5, 0)", "equivalent_wavevectors": 2, "frequency_cm-1": 36, "speed_km_per_s": 3.5, "lifetime_ps": 14, "percent_of_heat": 3.0}, {"branch": 2, "at": "q = (0, 0, 1/5)", "equivalent_wavevectors": 2, "frequency_cm-1": 15, "speed_km_per_s": 1.8, "lifetime_ps": 34, "percent_of_heat": 1.9}, {"branch": 3, "at": "q = (0, 0, 1/5)", "equivalent_wavevectors": 2, "frequency_cm-1": 33, "speed_km_per_s": 3.0, "lifetime_ps": 11, "percent_of_heat": 1.8}, {"branch": 2, "at": "q = (0, 1/5, 0)", "equivalent_wavevectors": 2, "frequency_cm-1": 16, "speed_km_per_s": 2.0, "lifetime_ps": 25, "percent_of_heat": 1.7}, {"branch": 2, "at": "q = (1/9, 1/5, 0)", "equivalent_wavevectors": 4, "frequency_cm-1": 20, "speed_km_per_s": 1.8, "lifetime_ps": 20, "percent_of_heat": 1.7}, {"branch": 1, "at": "q = (0, 1/5, 0)", "equivalent_wavevectors": 2, "frequency_cm-1": 15, "speed_km_per_s": 1.7, "lifetime_ps": 30, "percent_of_heat": 1.6}, {"branch": 3, "at": "q = (1/9, 0, 0)", "equivalent_wavevectors": 2, "frequency_cm-1": 21, "speed_km_per_s": 2.9, "lifetime_ps": 15, "percent_of_heat": 1.6}, {"branch": 2, "at": "q = (1/9, 0, 1/5)", "equivalent_wavevectors": 4, "frequency_cm-1": 19, "speed_km_per_s": 1.6, "lifetime_ps": 20, "percent_of_heat": 1.4}], "heat_capacity_weighted_anharmonic_linewidth_percent_of_frequency": 4.4, "cubic_forces_at_classical_thermal_displacements_percent_of_harmonic": 16, "four_phonon_percent_of_heat_carrying_phonons_scattering": 13, "tunnelling_percent_of_conductivity": 27}, "ground_state": {"method": "r²SCAN", "program": "dft", "energy_above_hull_meV_per_atom": 0, "magnetic_order": "none"}, "notes_on_the_results": {"notes": ["The conductivity would be 12% higher without four-phonon scattering, and unchanged in the relaxation-time approximation.", "Our own correction for the longest sound waves, which phono3py's mesh samples poorly, gives 7% of the conductivity.", "The grains' walls are taken to scatter every phonon. The conductivity in grains includes 0.43 W/(m K) of tunnelling, which was calculated again with the walls' scattering added to the modes' widths. The values by axis within one grain include tunnelling.", "Tunnelling isn't calculated again for the mean values without four-phonon scattering and with one isotope of each element, but is held at 0.43 W/(m K).", "By the fitted force constants, the lowest optical mode at Γ is 36 cm⁻¹, moving the atoms mostly along c, with 99% of its kinetic energy on Pb; and the lowest mode of the waves that double the cell, at q = (0, 1/2, 0), is 31 cm⁻¹, moving the atoms mostly along c, with 83% of its kinetic energy on Pb and 14% on U. Under 40 cm⁻¹ the fit can be off by tens of cm⁻¹, and can hide a weak instability. A mode can be low because its atoms are heavy, so these shares needn't show which atom is held most loosely.", "At 300 K its phonons are strongly damped. Heat then also shifts their frequencies, which is left out, and can change the value by a third or more.", "A separate calculation of its harmonic spectrum, by frozen waves, found no imaginary mode at its own wavevectors."]}, "run_times": {"this_property": ["Drawing of randomly displaced supercells: 2 s on 4 vCPUs (AMD EPYC).", "r²SCAN single point, 62 runs: from 16 s (72 atoms, 6 k-points) to 1.9 min (120 atoms, 12 k-points) on 16 vCPUs (AMD EPYC), summing to 34 min.", "r²SCAN DFPT permittivity and Born charges with their ground state (24 atoms, 48 k-points, 192-point k-mesh for the field's response in a reduced basis): 4.2 min on 16 vCPUs (AMD EPYC).", "phono3py and FourPhonon, phonon Boltzmann transport with three-phonon scattering and randomly sampled four-phonon processes, after a fit of force constants to given forces (24 atoms, 225 three-phonon q-points): 4.7 min on 16 vCPUs (Intel Xeon).", "Together these used 12 vCPU-hours."]}}